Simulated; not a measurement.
{"formula": "AgAlS2", "space_group": "I-42d", "property": "core-level shift in X-ray photoemission", "of": {"line": "S 2p", "reference": "2H-TaS₂, in space group 194"}, "method": {"name": "r²SCAN without spin–orbit coupling, with a core electron taken out of one atom in a supercell of 64 atoms, and the valence electrons relaxed (ΔSCF). Our own script subtracts the reference crystal's result", "program": "VASP 6.6.1, with our DFT code and pydefect 0.10.1 for a charged supercell's images", "known_error": "In our tests on 31 lines of mostly covalent crystals with a gap and no oxygen or halogen, it missed the measured shifts by 0.3 eV on average, usually too high, and by about 0.9 in diamond, AlN and ZnS, while in ionic oxides most shifts were about 1 eV too high."}, "notes": ["The hole leaves the supercell charged. The screening part includes a correction of +0.36 eV for its periodic images, with the electrons' permittivity of 5.0 to 5.4 that our DFT code gives in r²SCAN.", "Counted from the valence band's top, as the known error's measurements of such crystals are too, a shift tells as much of that top as of the atom's charge. Counted from the Fermi level, as most spectra are, the line would lie higher by up to that top's real distance from the conduction band. The top is r²SCAN's, whose error differs between kinds of state, so a small shift between two crystals with unlike tops may be the functional's.", "A positive shift is a higher binding energy than the reference's. The initial-state part is from the level's depth in the ground state, and the screening part is positive where the hole is screened less well than in the reference. Satellites, vibrations and surfaces are left out.", "The level's depth is from the crystal's own cell, and the screening part from two runs of the supercell with the same settings, with the hole and without. There the hole's atom is a species of its own, and the others may have softer PAW files.", "The reference was calculated at its measured structure.", "The remaining notes are on the crystal's structure and ground state.", "r²SCAN puts Cu's and Ag's filled d levels too high, so such a compound's gap is typically 0.6 to 1.1 eV too narrow, and can close."], "values": {"binding_energy_from_the_valence_band_top_eV": 161.22, "binding_energy_shift_eV": 0.41, "initial_state_part_eV": -0.49, "screening_part_eV": 0.89, "counted_from": "the valence band's top", "reference_counted_from": "the Fermi level"}, "structure": {"cell": {"a": 5.732, "c": 10.34}, "sites": [["Ag", "4a", 0, 0, 0], ["Al", "4b", 0, 0, 0.5], ["S", "8d", 0.2953, 0.25, 0.125]], "relaxed_in": "r²SCAN", "starting_structure": "a measured one from the Crystallography Open Database"}, "ground_state": {"method": "r²SCAN", "program": "our DFT code", "energy_above_hull_meV_per_atom": 0, "magnetic_order": "none"}, "run_times": {"this_property": ["Our DFT code, r²SCAN DFPT permittivity and Born charges with their ground state (8 atoms, 5×5×5 k-mesh, 5×5×5 k-mesh for the density and further k-points of its own for the field's response): 10 s on 16 vCPUs (AMD EPYC).", "pydefect, image-charge correction: 2 s on 4 vCPUs (AMD EPYC).", "Its runs, timed or not, include those on its reference."]}}